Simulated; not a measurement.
{"formula": "La8IrSn2", "space_group": "C2/m", "property": "Mössbauer parameters", "of": {"nucleus": "193Ir"}, "method": {"name": "r²SCAN", "program": "dft", "known_error": "These runs use the DFT code's usual PAW data, as the ground state did."}, "notes": ["The hyperfine field rests on the calculated magnetic order, leaves out its orbital and dipolar parts, which can be as large, and isn't given as a value. It has hardly been tested at this nucleus, and may be several times off.", "Spin–orbit coupling is left out, which can move the gradients at and beside Ir and Sn. In our tests it moved some heavy elements' by next to nothing, and Bi's in Bi₂Se₃ by over half.", "The gradients are those of the magnetic state, whose order, uneven filling of the orbitals or slight distortion can give a site a gradient or an asymmetry that the structure's symmetry forbids."], "caution": "The crystal's structure or ground state is in some doubt; see the notes after the results.", "structure": {"cell": {"a": 19.675, "b": 5.465, "c": 6.977, "beta": 109.71}, "sites": [["La", "4i", 0.0873, 0, 0.7492], ["La", "4i", 0.1466, 0, 0.3235], ["La", "4i", 0.2795, 0, 0.8564], ["La", "4i", 0.4916, 0, 0.7721], ["Ir", "2a", 0, 0, 0], ["Sn", "4i", 0.3298, 0, 0.3712]], "relaxed_in": "r²SCAN", "starting_structure": "a calculated one from the Alexandria database"}, "values": {"sites": {"Ir": {"isomer_shift_mm_per_s": 2.68, "quadrupole_splitting_mm_per_s": 4.07, "Vzz_1e21_V_per_m2": 25.1, "asymmetry": 0.55, "Vzz_axis": "towards a neighbouring La", "contact_hyperfine_field_T": null}}}, "ground_state": {"method": "r²SCAN", "program": "dft", "energy_above_hull_meV_per_atom": null, "magnetic_order": "ferromagnetic", "kind_of_order_is_decided_in_this_method": false}, "notes_on_the_results": {"notes": ["The parameters are for atoms at rest. Velocities are for the γ ray of 73 keV. The splitting has the sign of eQVzz, for the ground level's tabulated quadrupole moment Q of +751 mb (Stone, IAEA, INDC(NDS)-0833, 2021).", "At Ir the calculation gives a contact hyperfine field of −0.3 T, counted as positive along the crystal's net spin moment.", "By Löwdin's projections in the DFT code, Ir's d orbitals hold 7.99 electrons, and dxy + dx²−y² − (dxz + dyz)/2 − dz² is +0.04, with z along the axis of Vzz. These counts move charge from anions to cations, so they compare only between sites with like neighbours, and to about 0.03 electron. A positive imbalance makes Vzz more positive, but uneven p orbitals, which aren't counted, often outweigh it.", "The isomer shift is against Ir metal, from the density at the nucleus by a straight line that is fitted to the measured shifts of 7 sites. So few sites make the known error itself unsure, and five of them are complex ions, which we calculated in salts of our own choice.", "The remaining notes are on the crystal's structure and ground state.", "The magnetic order is undecided, since the lowest states are too close to rank with confidence. DFT often gives a metal weak moments that the real one lacks, so this one's may not be real.", "We don't give the energy above the hull, which is in doubt."]}, "run_times": {"this_property": ["r²SCAN single point with electric field gradients (11 atoms, 576 k-points, spin-polarised): 5.6 min on 16 vCPUs (Intel Xeon).", "r²SCAN single point with electric field gradients on a coarser k-mesh as a check (11 atoms, 243 k-points, spin-polarised): 3.2 min on 16 vCPUs (Intel Xeon).", "r²SCAN single point (11 atoms, 243 k-points, spin-polarised): 77 s on 16 vCPUs (AMD EPYC).", "Together these used 2.7 vCPU-hours."]}}